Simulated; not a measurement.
{"formula": "Ag7Ga5", "space_group": "C2/m", "property": "optical response and colour of a metal", "method": {"name": "r²SCAN", "program": "dft", "known_error": "In our tests on 21 metals, its reflectance near 633 nm missed the measured one by 4 percentage points in the median, but by 19 to 28 in copper, TiN and AuAl₂, and in an earlier test by 38 in VN."}, "notes": ["The spectrum is that of independent particles, without local fields or spin–orbit coupling. The free electrons' damping isn't calculated, but taken as 0.1 eV. The transitions between bands are smeared by 0.1 eV, and their lifetimes, which would smooth peaks and dips, are left out.", "A reflectance is a flat surface's at normal incidence, and the colour is that of its mirror reflection in daylight. They and ε are means over polarisations. The film is free-standing and has that mean ε, and the sunlight is AM1.5G. The sphere is far smaller than the wavelength, and a value for a range is a mean over photon energy.", "r²SCAN puts the filled d bands of Ag too high, so any transitions from them begin too low, in a true metal by some tenths of an eV.", "The lowest plasmon is taken as the first energy at which ε₁ rises through zero with an ε₂ under 2, or under 5 if that zero is sharp. The strongest peak of energy loss can lie far higher. Over 8 eV ε₁ often grazes zero, so the plasmon can be many eV wide, and another zero could have counted. Its energy hasn't been tested against measurement."], "values": {"unscreened_plasma_energy_of_free_electrons_eV": 6.2, "least_unscreened_plasma_energy_over_polarisations_eV": 5.89, "polarisation_of_plasmon_and_onset": "none, as they are those of the mean ε", "lowest_plasmon_eV": 10.95, "interband_onset_eV": null, "reflectance_percent": {"450 nm": 75, "550 nm": 74, "633 nm": 75, "650 nm": 76}, "permittivity_at_633_nm": {"ε1": -19, "ε2": 20}, "interband_ε2": {"0.5 eV": 139, "0.75 eV": 91, "1 eV": 55, "1.25 eV": 38, "1.5 eV": 29, "2 eV": 20, "3 eV": 9.1, "5 eV": 3.5}, "plasmonic_quality_−ε1/ε2_at_633_nm": 0.95, "colour_CIELAB": {"L*": 89, "a*": 0, "b*": 0, "C*": 0}, "sunlight_absorbed_by_an_opaque_piece_percent": 21, "daylight_through_a_10_nm_film_percent": 18, "width_of_hyperbolic_range_eV": 0.0, "absorption_of_a_small_sphere_in_water_um2_per_um3": {"400 to 700 nm": 11, "700 to 1350 nm": 2.3}, "mean_interband_ε2_from_800_to_2500_nm": 64}, "structure": {"cell": {"a": 14.661, "b": 3.051, "c": 10.505, "beta": 119.85}, "sites": [["Ag", "2a", 0, 0, 0], ["Ag", "4i", 0.1433, 0, 0.7556], ["Ag", "4i", 0.1686, 0, 0.5059], ["Ag", "4i", 0.4728, 0, 0.7471], ["Ga", "2d", 0, 0.5, 0.5], ["Ga", "4i", 0.1925, 0, 0.2519], ["Ga", "4i", 0.3356, 0, 0.0016]], "relaxed_in": "r²SCAN", "starting_structure": "a calculated one from the Alexandria database"}, "ground_state": {"method": "r²SCAN", "program": "dft", "energy_above_hull_meV_per_atom": 40, "magnetic_order": "none"}, "notes_on_the_results": {"notes": ["The free electrons' plasma energy is 6.20 eV (6.5 along b, 6.2 at 5° from a and 5.9 nearly perpendicular to the ab plane). With the transitions between bands, the lowest plasmon lies at 10.95 eV, where the mean ε₁ rises through zero and ε₂, with the free electrons' part, is 1.4.", "The mean ε₂ of the transitions between bands is already over 1 at 0.3 eV, the lowest energy that is looked at, so no onset is given. A clear window, in which it stays under 1 just above the plasmon, is looked for only where the plasmon lies under 5 eV.", "At 633 nm, by axis, ε is −26 + 16i along b, −18 + 25i nearly perpendicular to the ab plane and −15 + 20i at 9° from a. Depending on the polarisation, the reflectance runs from 70 to 82%, a contrast of 12 points.", "The absorption of a small sphere of it in water has no strong, clear peak between 0.5 and 5 eV, but rises to 150 μm² per μm³ by 5 eV. The sphere's plasmon needs ε₁ near −3.5 and a small ε₂."]}, "run_times": {"this_property": ["r²SCAN single point with independent-particle optics (12 atoms, 300 k-points, 162 bands, k·p interpolation between the k-points): 77 s on 16 vCPUs (AMD EPYC)."]}}